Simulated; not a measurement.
{"formula": "LaIr3Al2", "space_group": "P6/mmm", "property": "relaxed structure and formation energy", "method": {"name": "r²SCAN", "program": "our DFT code", "known_error": "On alloys and other crystals with few anions or none in our tests, it missed measured formation enthalpies by 0.05 eV per atom and volumes by 1.5% on average. Its competing phases and elements may have used any of our builds. Put on one zero, their energies agreed within 0.13 meV per atom in nine of ten, but about one magnetic run in fifty ended in another state."}, "notes": ["A learned potential took the relaxation's first steps, and DFT finished it. No distortion of lower symmetry was looked for, except any that an order of spins or orbitals brings, so the crystal may be unstable against one.", "The values with spin–orbit coupling rest on a further run, with no atom moved. All the others leave it out. In our tests on six compounds, our DFT code and VASP differed by 0.01 eV per atom on average in the coupling's effect on the formation energy.", "The hull is built from a list of measured and predicted phases of these elements, in the same method. Most of those were relaxed by a learned potential and then loosely by DFT, which in a few left the potential's cell as it was.", "In our tests the cohesive energies of 22 transition metals missed by 0.4 eV per atom on average, and a compound carries its elements' errors in proportion.", "The states at the Fermi level are averaged over about 0.1 eV.", "The formation energy is relative to double hcp La, fcc Ir and fcc Al.", "Our list of phases has no other structure of this formula, so none was compared."], "values": {"formation_energy_eV_per_atom": -0.918, "energy_above_hull_meV_per_atom": 40, "cohesive_energy_eV_per_atom": 6.33, "band_gap_eV": 0.0, "states_at_fermi_level_per_eV_per_atom": 0.58, "unenhanced_sommerfeld_coefficient_mJ_per_K2_per_mol_of_atoms": 1.37, "density_g_per_cm3": 12.14, "volume_Å3_per_atom": 17.54, "magnetic_order": "none", "formation_energy_with_spin_orbit_eV_per_atom": -0.905, "band_gap_with_spin_orbit_eV": 0.0, "states_at_fermi_level_with_spin_orbit_per_eV_per_atom": 0.6, "dimensions_of_bonding": 3, "is_polar": false, "nearest_neighbours_Å": {"Ir–Al": 2.51, "La–Al": 3.25}, "neighbours": {"La": "6 Al at 3.25 Å, 12 Ir at 3.41 Å and 2 La at 3.82 Å", "Ir": "4 Al at 2.51 Å, 4 Ir at 2.82 Å and 4 La at 3.41 Å", "Al": "6 Ir at 2.51 Å, 3 La at 3.25 Å and 3 Al at 3.25 Å"}, "lowest_mixture_of_other_formulas": [{"formula": "IrAl", "space_group": "Pm-3m", "share_of_atoms": 0.667, "formation_energy_eV_per_atom": -1.037, "structure_is_from": "the Materials Project"}, {"formula": "LaIr", "space_group": "P6_3/mmc", "share_of_atoms": 0.333, "formation_energy_eV_per_atom": -0.8, "structure_is_from": "Alexandria"}], "energy_above_that_mixture_meV_per_atom": 40}, "structure": {"cell": {"a": 5.637, "c": 3.823}, "sites": [["La", "1a", 0, 0, 0], ["Ir", "3g", 0.5, 0, 0.5], ["Al", "2c", "1/3", "2/3", 0]], "relaxed_in": "r²SCAN", "before_relaxation": {"source": "a calculated one from the Alexandria database", "space_group": "P6/mmm", "cell": {"a": 5.673, "c": 3.841}, "sites": [["La", "1a", 0, 0, 0], ["Ir", "3g", 0.5, 0, 0.5], ["Al", "2c", "1/3", "2/3", 0]]}}, "notes_on_the_results": {"notes": ["The relaxed crystal is itself among the listed phases, one from Alexandria.", "No lower state came from starting with parallel spins."]}, "run_times": {"relaxation_and_ground_state": ["The learned potential PET-MAD, first guess at the structure, which DFT may not use (6 atoms): 14 s on 4 vCPUs (AMD EPYC).", "Our DFT code, r²SCAN single point, 5 runs (6 atoms): from 5 s (96 k-points, spin-polarised) to 8 s (441 k-points, spin-polarised, light settings) on 4 vCPUs (AMD EPYC), summing to 35 s.", "Our DFT code, r²SCAN relaxation (6 atoms, 490 k-points, 5 steps): 11 s on 4 vCPUs (AMD EPYC).", "Our DFT code, r²SCAN relaxation (6 atoms, 1,053 k-points, 5 steps): 7 s on 16 vCPUs (AMD EPYC).", "Our DFT code, r²SCAN single point with band energies (6 atoms, 490 k-points, bands at 185 k-points): 11 s on 4 vCPUs (AMD EPYC).", "Our DFT code, r²SCAN single point with density of states (6 atoms, 200 k-points, 1,600-point k-mesh for the density of states): 8 s on 4 vCPUs (AMD EPYC).", "Our DFT code, r²SCAN+SOC single point with density of states (6 atoms, 200 k-points, 1,600-point k-mesh for the density of states): 10 s on 16 vCPUs (AMD EPYC).", "Together these used 9.8 vCPU-minutes."]}}